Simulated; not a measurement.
{"formula": "ZnV2O6", "space_group": "C2/m", "property": "relaxed structure and formation energy", "method": {"name": "r²SCAN", "program": "dft", "known_error": "On oxides and halides in our tests, it missed measured formation enthalpies by 0.07 eV per atom and volumes by 1% on average. Its competing phases and elements may have used one too. Put on one zero, their energies agreed within 0.13 meV per atom in nine of ten, but about one magnetic run in fifty ended in another state."}, "notes": ["The hull is built from a list of measured and predicted phases of these elements, in the same method. Most of those were relaxed by a learned potential and then loosely by DFT, which in a few left the potential's cell as it was.", "In our tests the cohesive energies of 22 transition metals missed by 0.4 eV per atom on average, and a compound carries its elements' errors in proportion.", "A label such as O1 counts that element's sites, in the structure's order.", "The formation energy is relative to hcp Zn, bcc V and O₂ molecules.", "Our list of phases has no other structure of this formula, so none was compared.", "The relaxed crystal is itself among the listed phases, one from the Materials Project.", "In our tests on thirteen oxides of pentavalent V, the gap in r²SCAN was from 13% narrower than the measured one to 30% wider, and more often wider."], "values": {"formation_energy_eV_per_atom": -2.33, "energy_above_hull_meV_per_atom": 5, "cohesive_energy_eV_per_atom": 5.43, "band_gap_eV": 2.62, "gap_is_direct": false, "least_direct_gap_eV": 2.65, "density_g_per_cm3": 4.36, "volume_Å3_per_atom": 11.13, "magnetic_order": "none", "dimensions_of_bonding": 3, "is_polar": false, "nearest_neighbours_Å": {"V–O": 1.66, "Zn–O": 1.96}, "neighbours": {"Zn": "6 O (2 at 1.96 and 4 at 2.21 Å, the nearest two 180° apart) [ZnO₆ octahedron, uneven bonds, angles 76 to 104°]", "V": "5 O (4 at 1.66 to 1.84 and 1 at 2.10 Å) [distorted VO₅ square pyramid; 1 more O at 2.73 Å]", "O1": "1 V at 1.67 Å and 1 Zn at 1.96 Å (V–O–Zn 134°)", "O2": "3 V (2 at 1.84 and 1 at 2.10 Å, the nearest two 141° apart)", "O3": "1 V at 1.66 Å and 2 Zn at 2.21 Å"}, "shortest_distances_of_other_pairs_Å": {"V–V": 3.17, "Zn–V": 3.35, "Zn–Zn": 3.48}, "lowest_mixture_of_other_formulas": [{"formula": "Zn2V2O7", "space_group": "C2/c", "share_of_atoms": 0.611, "formation_energy_eV_per_atom": -2.244, "structure_is_from": "the Materials Project"}, {"formula": "V2O5", "space_group": "P4/n", "share_of_atoms": 0.389, "formation_energy_eV_per_atom": -2.478, "structure_is_from": "our own calculations"}], "energy_above_that_mixture_meV_per_atom": 5}, "measured": ["Measured at an unlisted temperature, in space group C2: a = 9.242 Å, b = 3.526 Å, c = 6.574 Å and β = 111.55° (Comptes Rendus Hebdomadaires des Seances de l'Academie des Sciences, Serie C, Sciences Chimiques 267, 227, 1968; COD 1534159). The relaxed volume is 0.6% larger. The relaxed crystal is more symmetric than the measured one: its cell's shape differs by strains of up to 2.0%, and its atoms are displaced by up to 0.10 Å.", "The measured optical gap is 2.09 eV, from a Tauc plot for an indirect gap, at an unstated temperature, by diffuse reflectance, on a powder, for the crystal whose published structure has space group C2 (Lakshminarasimhan et al., Journal of Solid State Chemistry, 2022).", "The measured static permittivity is 14.6, by microwave dielectric measurement, on a sintered ceramic, for the crystal whose published structure has space group C2 (Lin et al., Journal of the European Ceramic Society, 2024).", "Measured on ZnV2O6 (C2): density 4350 kg/m³, or 4.35 g/cm³.", "Measured on ZnV2O6 (C2): density 4350 kg/m³.", "Measured on ZnV2O6 (C2): density 4.38 g/cm³ (single crystal, X-ray density).", "Measured: smallest direct gap 2.6 eV (powder, diffuse reflectance).", "Measured on V2ZnO6 (C2): volume 11.07 Å³/atom (diffraction)."], "structure": {"cell": {"a": 9.265, "b": 3.478, "c": 6.632, "beta": 110.34}, "sites": [["Zn", "2a", 0, 0, 0], ["V", "4i", 0.1958, 0, 0.6607], ["O", "4i", 0.0379, 0, 0.7276], ["O", "4i", 0.3059, 0, 0.4325], ["O", "4i", 0.3458, 0, 0.8888]], "relaxed_in": "r²SCAN", "before_relaxation": {"source": "a calculated one from the Materials Project", "space_group": "C2/m", "cell": {"a": 9.257, "b": 3.499, "c": 6.574, "beta": 111.95}, "sites": [["Zn", "2a", 0, 0, 0], ["V", "4i", 0.1894, 0, 0.6528], ["O", "4i", 0.0294, 0, 0.719], ["O", "4i", 0.3081, 0, 0.4355], ["O", "4i", 0.3434, 0, 0.8904]]}}, "notes_on_the_results": {"notes": ["DFT reaches this structure both by itself and after a learned potential has taken the relaxation's first steps. No distortion of lower symmetry was looked for, except any that an order of spins or orbitals brings, so the crystal may be unstable against one.", "Through its 6 O, Zn shares edges with 2 Zn, and corners with 6 V. Through its 5 O, V shares edges with 2 V, and corners with 3 Zn and 2 V (V–O–V 141°).", "The V₂O₅ in the mixture lies 12 meV per atom below a measured form, which is in space group Pmmn (COD 2020756).", "No moments survive from a start with parallel spins.", "The band gap is indirect, from the zone-boundary point k = (0.5, 0.5, −0.5) to a point near k = (0.53, 0.38, −0.52). At their nearest, the two edges' k-points lie 0.21 Å⁻¹ apart. The least direct gap lies at a point near k = (0.5, 0.41, −0.55). Here k is in the reciprocal axes of the conventional cell."]}, "run_times": {"relaxation_and_ground_state": ["r²SCAN single point, 3 runs (9 atoms): from 6 s (80 k-points, spin-polarised) to 8 s (480 k-points) on 4 vCPUs (AMD EPYC), summing to 20 s.", "r²SCAN relaxation, 3 runs (9 atoms): from 6 s (108 k-points, 2 steps) to 14 s (80 k-points, 16 steps) on 4 vCPUs (AMD EPYC), summing to 27 s.", "r²SCAN single point with band energies, 3 runs (9 atoms, 108 k-points): from 4 s (bands at 30 k-points) to 6 s (bands at 166 k-points) on 4 vCPUs (AMD EPYC), summing to 15 s.", "Together these used 4.1 vCPU-minutes."]}}